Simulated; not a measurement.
{"formula": "CdBeS2", "space_group": "Pna2_1", "property": "point defect", "of": {"defect": "Cl on S's site", "site": ["S", "4a", 0.0502, 0.596, 0.6592]}, "method": {"name": "r²SCAN supercell at one k-point, searched from several starting structures in PBEsol, corrected for its size, and set against HSE06's band edges", "program": "VASP 6.6.1, with our DFT code for the band edges and the permittivity, and pydefect 0.10.1 for the correction"}, "notes": ["The remaining notes are on the crystal's structure and ground state.", "The gap in r²SCAN is typically 20 to 30% too narrow, by our tests."], "caution": "Some of these results are doubtful; see the notes after them.", "values": {"host_band_gap_eV": 3.6, "stable_charges": null, "transition_levels": [{"charges": "+1/0", "above_valence_band_eV": null, "below_conduction_band_eV": null}, {"charges": "0/-1", "above_valence_band_eV": null, "below_conduction_band_eV": null}], "formation_energy_with_fermi_level_at_valence_band_top_eV": {"+1": -1.35, "0": null, "-1": 4.92}, "formation_energy_with_fermi_level_in_mid_gap_eV": 0.45, "growth_for_these_energies": {"favours_the_defect": "most", "chemical_potentials_from_elements_at_0_K_eV": {"Cl": -2.07, "S": -1.62}, "in_equilibrium_with": ["the phases into which the crystal would decompose, in its place", "elemental Cd", "solid CdS from the Materials Project", "solid CdCl₂ from the Materials Project"]}, "unpaired_electrons": {"+1": 0, "0": 1, "-1": 0}}, "structure": {"cell": {"a": 6.443, "b": 7.657, "c": 6.196}, "sites": [["Cd", "4a", 0.0892, 0.1223, 0], ["Be", "4a", 0.0707, 0.6257, 0.0008], ["S", "4a", 0.0502, 0.596, 0.6592], ["S", "4a", 0.1111, 0.1543, 0.5927]], "relaxed_in": "r²SCAN", "starting_structure": "a calculated one from the Alexandria database"}, "ground_state": {"method": "r²SCAN", "program": "our DFT code", "energy_above_hull_meV_per_atom": 31, "magnetic_order": "none"}, "notes_on_the_results": {"notes": ["Charges from +1 to −1 were calculated, in a supercell of 64 atoms whose images lie 11.8 Å apart. There, at one mean-value k-point, away from Γ, VASP relaxed 13 defect structures with PBEsol, and then, with r²SCAN, the best at each charge that the defect held. A relaxation stops, often at its first step in the second functional, once it is predicted to gain under 4 meV more in the first or 8 meV in the second, and that gain is counted. One that runs out of steps may have up to 50 meV left. The size correction (after Kumagai and Oba) uses a static permittivity of 8.5 to 9.1 by axis. Of two sites it is on the one that is lowest at a charge of +1, by 0.01 eV in PBEsol. Its other charges were started only there, and on another site its levels may differ.", "Aligned by the mean electrostatic potential, HSE06's valence-band top lies 0.41 eV below r²SCAN's, and its conduction-band bottom 0.13 eV above r²SCAN's, whose gap is 3.05 eV with the supercell's settings. Unless it is said below, a deep level stays put while those edges move, so its depth changes by that edge's shift.", "At a charge of +1, it has 2 Be at 2.20 to 2.28 Å and 2 Cd at 2.80 to 2.86 Å, where S had 2 Be at 2.12 Å and 2 Cd at 2.53 Å. At a charge of −1, it has 2 Be at 2.11 Å and 1 Cd at 2.87 Å, where S had 2 Be at 2.12 Å and 2 Cd at 2.53 Å (of which 1 Cd is now 3.17 Å away), and lies 0.9 Å off the site. At a charge of 0 the defect has the localised electron. It is shared by two Cd, which close from 4.20 to 3.09 Å and hold 25% and 19% of its orbital.", "These energies put the crystal 31 meV per atom above its competing phases of other formulas, so it is taken as level with them, which narrows the chemical potentials' range or fixes them.", "The following capture's numbers are only for information, and aren't settled, since the energy of one of its two charges isn't. At a charge of 0 the defect can capture a hole from the valence-band top, which frees 3.05 eV. The atoms then move, by 9.4 amu^½ Å in mass-weighted distance, and give 1.21 eV to phonons, so the emission peaks at 1.84 eV. Of that relaxation, 0.13 eV is the correction for the cell's size, mostly for the ions' polarisation beyond it. The motion and its forces are only those within the cell. By the forces that set off that motion, the phonons' mean energy is 23 meV, and so the Huang–Rhys factor is 52. That makes the band 0.39 eV wide at half its height in the cold, and 0.61 eV at 300 K. The two states' parabolas cross 0.70 eV up, which is the classical barrier to capture without light. Any error in HSE06's gap passes into these energies.", "At a charge of 0 the electron is loosely trapped. In our tests such ones came out up to 1.1 eV deeper than in HSE06, so that charge's energy and levels aren't settled.", "These numbers aren't settled, and are only for information. The charges that came out stable are +1, 0 and −1. With the Fermi level at the valence-band top, the formation energy came out at 1.70 eV at a charge of 0. A localised carrier's energy is from an orbital of the distorted cell without it, and moves with its band edge from r²SCAN to HSE06. Counted from the valence-band top, the runs put the level (+1/0) at 3.05 eV and the level (0/−1) at 3.22 eV.", "Cl₂ is taken as no richer than at 1000 K and 1 bar, and all else is at 0 K. With the Fermi level less than 1.35 eV above the valence-band top its energy is below zero, so it would form until it had pushed the Fermi level back.", "Only the nearest neighbours are listed, so longer bonds may be left out. HSE06 often makes so wide a gap too narrow, by a few tenths of an eV or, in the widest, by over 2 eV, so levels may lie further from one edge or both than is given, and one just inside the true gap may be missed. The edges' error also passes into the formation energies of charged states, and of those with a shallow or localised carrier."], "on_the_method": {"known_error": "Twenty donors' levels were 0.15 eV from measured ones on average, but the seven deeper than 0.1 eV were 0.4 off and the worst 1.4; formation energies were 0.5 eV off for Schottky and Frenkel pairs, nearly all in halides, and a like calculation of neutral oxygen vacancies was 0.8 eV off."}}, "run_times": {"this_property": ["Our DFT code, r²SCAN single point (16 atoms, 36 k-points): 12 s on 4 vCPUs (AMD EPYC).", "Our DFT code, HSE06 single point (16 atoms, 3×3×3 k-mesh): 41 s on 16 vCPUs (AMD EPYC).", "Our DFT code, r²SCAN single point with band energies (16 atoms, 64 k-points, bands at 4 k-points): 17 s on 4 vCPUs (AMD EPYC).", "Our DFT code, r²SCAN DFPT Γ-point phonons, permittivity and Born charges with their ground state (16 atoms, 36 k-points, further k-points of its own for the field's response): 2.8 min on 4 vCPUs (Intel Xeon 6975P-C).", "pydefect, finite-size charge corrections, 16 runs: 2 to 3 s each on 4 vCPUs, summing to 34 s.", "Its runs, timed or not, include those on the perfect crystal, and any on an element, but not those behind its hull of competing phases."]}}